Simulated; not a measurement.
{"formula": "CdZn3Se4", "space_group": "P-4m2", "property": "surface energy and band edges", "of": {"face": "(0 0 1)", "terminations": ["half a plane of Zn, with Se at 1.38 Å, Zn at 2.77 Å, Se at 4.15 Å and Zn at 5.53 Å beneath it as cut", "half a plane of Zn, with Se at 1.37 Å and Cd at 3.04 Å beneath it as cut"]}, "method": {"name": "r²SCAN+rVV10 on a slab, with HSE06 for the band edges that are marked so", "program": "dft", "known_error": "In our tests on ten faces, ionisation energies were on average 0.4 eV off in HSE06 and 0.8 in r²SCAN, and up to 1.1 and 1.7 too low (MgO), and seven faces' affinities 0.3 and 0.4 eV off on average, and up to 0.9 and 1.2; the surface energy is untested."}, "notes": ["The cut leaves half of one plane on each side, and a face that ends in a whole plane can have very different values.", "The cut breaks 12.2 Zn–Se (2.45 Å) bonds per nm², for the two new faces together.", "The slab's two sides differ, so its energy and stress are their means, and any pair of numbers is in the order of the terminations.", "The slab is bare and stoichiometric. A learned potential (PET-OMat) chose its cut and starting positions, from which r²SCAN+rVV10 relaxed it, with its middle held. A reconstruction may have been missed.", "The remaining notes are on the crystal's structure and ground state.", "The gap in r²SCAN+rVV10 is typically 20 to 30% too narrow, by our tests."], "caution": "Some of these results are doubtful; see the notes after them.", "structure": {"cell": {"a": 4.051, "c": 11.604}, "sites": [["Cd", "1a", 0, 0, 0], ["Zn", "1d", 0, 0, 0.5], ["Zn", "2f", 0.5, 0.5, 0.2616], ["Se", "2g", 0, 0.5, 0.1432], ["Se", "2g", 0, 0.5, 0.6192]], "relaxed_in": "r²SCAN+rVV10", "starting_structure": "a calculated one from the Alexandria database", "slab": {"atoms": 32, "thickness_A": 23.2, "surface_cell": {"a": 5.73, "b": 5.73, "gamma": 90.0}}}, "values": {"mean_surface_energy_J_per_m2": 0.67, "ionisation_energy_eV": [5.7, 5.6], "electron_affinity_eV": [4.16, 4.06], "ionisation_energy_hse06_eV": [5.98, 5.87], "electron_affinity_hse06_eV": [3.87, 3.76], "mean_tensile_surface_stress_averaged_over_directions_N_per_m": -0.1, "outer_atoms_move_out_from_slab_middle_A": [{"Zn": -1.19}, {"Zn": -1.22}]}, "ground_state": {"method": "r²SCAN+rVV10", "program": "dft", "energy_above_hull_meV_per_atom": 10, "magnetic_order": "none"}, "notes_on_the_results": {"notes": ["Relaxing moves Zn atoms by up to 1.2 Å, so the values are of a face that has rearranged, and may no longer end as it was cut.", "Another cut of this face gives 0.7 J/m²."]}, "run_times": {"this_property": ["The learned potential PET-OMat, first guess at the structure, which DFT may not use (8 atoms): 9 s on 4 vCPUs (AMD EPYC).", "The learned potential PET-OMat, screening and relaxations of candidate slabs, 3 runs (at most 128 atoms): from 21 s (1 face) to 3.3 min (14 faces) on 16 vCPUs, summing to 4.1 min.", "r²SCAN+rVV10 relaxation in a fixed cell, 7 runs (cell with vacuum): from 12 s (16 atoms, 9 k-points, 4 steps) to 70 s (72 atoms, 3 k-points, 5 steps) on 16 vCPUs (AMD EPYC), summing to 3.6 min.", "r²SCAN+rVV10 relaxation in a fixed cell (16 atoms, 9 k-points, cell with vacuum, 4 steps): 20 s on 4 vCPUs (AMD EPYC).", "r²SCAN+rVV10 single point, 7 runs (cell with vacuum): from 17 s (32 atoms, 16 k-points) to 74 s (72 atoms, 8 k-points) on 16 vCPUs (AMD EPYC), summing to 4.3 min.", "r²SCAN+rVV10 single point, 10 runs: from 13 s (8 atoms, 60 k-points) to 55 s (24 atoms, 10 k-points, cell with vacuum) on 4 vCPUs (AMD EPYC), summing to 4.4 min.", "r²SCAN+rVV10 single point with band energies, 4 runs (cell with vacuum): from 26 s (32 atoms, 16 k-points, bands at 17 k-points) to 4.2 min (72 atoms, 8 k-points, bands at 18 k-points) on 16 vCPUs (AMD EPYC), summing to 6.2 min.", "r²SCAN+rVV10 single point with band energies, 2 runs (8 atoms, bands at 1 k-point): 9 s (36 k-points) and 10 s (50 k-points) on 4 vCPUs (AMD EPYC).", "HSE06 single point (8 atoms, 50 k-points): 9 s on 16 vCPUs (AMD EPYC).", "HSE06 single point (48 atoms, 3 k-points, cell with vacuum): 15 min on 32 vCPUs (AMD EPYC).", "HSE06 single point, 3 runs (cell with vacuum): from 1.7 min (16 atoms, 9 k-points) to 5.8 min (24 atoms, 6 k-points) on 16 vCPUs (AMD EPYC), summing to 10 min.", "Together these used 16 vCPU-hours.", "These runs were for 4 cuts of its faces together."]}}